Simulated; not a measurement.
{"what": "The passage of one Ne atom from the gas through monolayer 1H-WSe₂ with one Se vacancy in the upper face.", "series": ["Gases through monolayer 1H-WSe₂ with one Se vacancy in the upper face (the gas changes)", "Ne through openings in monolayer 1H-WSe₂ (the opening changes)", "Ne through sheets with one chalcogen vacancy in the upper face (the sheet changes)"], "method": "Plane-wave PAW DFT in VASP 6.6.1, with Gaussian smearing of 0.01 eV, and a correction of the energy for the cell's dipole. Structures, and every value that names no other method, are from r²SCAN+rVV10 on Γ alone, at its own lattice constant. Structures, paths and vibrations are on quicker settings (450 eV, coarser grids and softer datasets), and the values under energies are single points at 500 eV. At each minimum and top the next lower total moment was tried too. So was the next higher, if the free guest and the empty sheet have that much, if moments were opposed, or if the gap for turning a spin was under 1.2 eV. Where a low-lying state had two or more unpaired electrons on separate atoms, one start with those opposed was tried as well. The values of HSE06+D3(BJ), rev-vdW-DF2, RPBE+D3(0) are single points at those structures, from r²SCAN+rVV10's lowest spin state and any of another total within 0.4 eV, and not their own minima or saddles. D3 is added by the library dftd3, with no three-body term. Each value under energies includes the change that r²SCAN+rVV10 gave on a shifted 2×2 k-mesh. The periodic cell is neutral, with one guest, and the sheet free-standing, with no substrate or field. Spin is collinear, with no spin–orbit coupling. Energies are static, with no zero-point or thermal terms, except where they say so.", "search": "The learned potential PET-MAD-S 1.6 proposed the structures. It relaxed the gas from 36 random places and turns within the sheet, each at a fixed height and within 2.1 Å of the defect's middle, and from ten above it. From 6 of the lowest of those in which the gas and the sheet stayed whole, it pulled the gas out to both sides, which gave 2 whole ways through. r²SCAN+rVV10 followed the lowest 2 unlike ones from end to end, by our own optimiser: each image was relaxed across the path, with a spring to its proposed place, and the saddles of any highest humps were then converged with no spring. A saddle's order was tested only in the gas's own vibrations. Minima were relaxed in r²SCAN+rVV10 with every atom free and the cell fixed. No way was tried on which the gas comes out in pieces or changes atoms with the sheet, and reactions weren't searched for, so a lower route or minimum may exist.", "lab_check": "This kind missed four of its five marks against measurements, in r²SCAN+rVV10, one of them only for want of two rates. The barriers out of bilayer silica's cage for Ar, Kr and Xe are 1% under, 11% over and 22% over those that we infer from release temperatures on Ru (Zhong et al., Adv. Funct. Mater. 29, 1806583), so their rise from Ar to Xe is 57% too steep. Ten wells on graphene are 19% deeper in all than values scaled from graphite's, and neon's twice as deep. Three wells' heights are within 4%. Of twelve measured limits on rates through perfect sheets, ten are met, and for two we have no rate. We found no measured barrier for a known vacancy, boundary or hole, so those are unchecked.", "known_errors": "The search can miss a lower path or minimum. Eight random cases were searched again, harder and from another seed: seven gave the same within 2 meV, and one a top 16% higher. In cells 1.8 times as large, three cases on graphene and h-BN had tops and wells within 7%. The other functionals are at the main one's lattice constant, so part of their spread is strain. In graphene and h-BN, RPBE gains about 0.8 eV for each Å by which the sheet's bonds lengthen in all, which can be most of a low barrier, and rev-vdW-DF2 a third of that. On the chalcogenides that turns the relaxations' noise into up to 0.01 eV, or all of helium's well. ", "definitions": "Energies count from the free, relaxed gas and the empty sheet, unless they say otherwise. The path runs from above the sheet to below it. A height is that of the gas's centre of mass over the sheet's middle plane, as that lies about the opening. A well is a minimum in which the gas is whole, and none of its atoms lies within 1.2 times their covalent radii's sum of one of the sheet's. A minimum that fails that test counts as bonded, but for a noble gas's. The energy that is simply called the well's is that of the lowest before the path's first hump, or where the faces are alike, of any deeper one after its last, whose mirror image would come first. One within the opening is any between the first and last humps, and can lie outside the sheet. The contacts are the shortest, and the tightest for the atoms' covalent radii, and needn't be whole shells. An element's widening is the mean move, away from the gas and within the sheet's plane, of its atom that is nearest to the gas and any up to 0.3 Å further.", "empty_sheet": {"cell": "W27Se53", "lattice_constant_A": 3.304, "faces_are_alike": false, "widest_straight_channel_radius_to_the_nuclei_A": 1.82, "cell_moment_muB": 0, "gap_between_the_cells_levels_at_Γ_eV": {"r²SCAN+rVV10": 1.35, "HSE06+D3(BJ)": 1.74}, "about": "It was relaxed from the lowest form that an earlier search, in our DFT code, had found from starts near the plain cut. One whose atoms have hopped to other sites could be lower.", "largest_move_as_the_opening_relaxed_A": 0.2}, "free_gas": {"moment_muB": 0}, "outcome": "In the well that counts as within the opening the gas lies outside the sheet, one of whose atoms is 1.7 Å from its place, so its energy includes that change.", "energies": {"top_over_the_free_gas_eV": {"r²SCAN+rVV10": 6.96, "HSE06+D3(BJ)": 7.01, "rev-vdW-DF2": 6.93, "RPBE+D3(0)": 7.4}, "well_over_the_free_gas_eV": {"r²SCAN+rVV10": -0.089, "HSE06+D3(BJ)": -0.058, "rev-vdW-DF2": -0.061, "RPBE+D3(0)": -0.068}, "well_within_the_opening_over_the_free_gas_eV": {"r²SCAN+rVV10": 2.71, "HSE06+D3(BJ)": 2.44, "rev-vdW-DF2": 2.85, "RPBE+D3(0)": 2.99}, "top_over_the_well_eV": {"r²SCAN+rVV10": 7.05, "HSE06+D3(BJ)": 7.07, "rev-vdW-DF2": 6.99, "RPBE+D3(0)": 7.46}, "top_over_the_well_within_the_opening_eV": {"r²SCAN+rVV10": 4.26, "HSE06+D3(BJ)": 4.58, "rev-vdW-DF2": 4.09, "RPBE+D3(0)": 4.41}}, "agreement": {"top_over_the_free_gas": "The 4 functionals span 0.47 eV (7% of r²SCAN+rVV10's value), and agree on the sign.", "well_over_the_free_gas": "The 4 functionals span 0.031 eV (35% of r²SCAN+rVV10's value), and agree on the sign."}, "the_gas's_vibrations_per_cm": {"about": "Harmonic, with the sheet held still, and negative where imaginary. Those under about 100 are within the noise.", "at_the_top": [232, 395], "along_the_path": -143}, "what_zero_point_energy_would_add_to_the_top_eV": 0.039, "rates": {"about": "Passages a second through one opening, from the gas at 1 bar, by harmonic transition-state theory with no tunnelling: the prefactor times exp(−top/kT). The prefactor has the ideal gas's free energy, and its vibrations and zero-point energy, free and at the top, with the sheet held still and soft or imaginary modes taken as at least 50 cm⁻¹. It counts one saddle, however many alike there are, and assumes that the opening is empty, so it's rough, by a factor of ten or more. A method whose rate would exceed that at which the gas arrives at the channel is left out.", "at_25_C": {"the_gas's_entropy_J_per_mol_K": 146, "log10_of_arrivals_per_s": 8.5, "log10_of_the_prefactor_per_s": 5.8, "log10_of_the_rate_per_s": {"r²SCAN+rVV10": -111.8, "HSE06+D3(BJ)": -112.7, "rev-vdW-DF2": -111.3, "RPBE+D3(0)": -119.3}, "spread_in_decades": 7.9}, "at_400_C": {"the_gas's_entropy_J_per_mol_K": 163, "log10_of_arrivals_per_s": 8.4, "log10_of_the_prefactor_per_s": 6.1, "log10_of_the_rate_per_s": {"r²SCAN+rVV10": -46.0, "HSE06+D3(BJ)": -46.4, "rev-vdW-DF2": -45.8, "RPBE+D3(0)": -49.3}, "spread_in_decades": 3.5}}, "well_before_the_top": {"height_A": 3.73, "from_the_axis_A": 0.03, "closest_contacts_A": ["Ne to W 4.08", "Ne to W 4.09", "Ne to W 4.11", "Ne to Se 3.72", "Ne to Se 3.72", "Ne to Se 3.74"], "bader_charge_e": -0.02, "largest_move_of_a_sheet_atom_A": 0.0, "cell_moment_muB": 0, "gap_between_the_cells_levels_at_Γ_eV": {"r²SCAN+rVV10": 1.34, "HSE06+D3(BJ)": 1.74}}, "well_within_the_opening": {"height_A": 3.3, "from_the_axis_A": 0.26, "closest_contacts_A": ["Ne to W 3.95", "Ne to W 3.96", "Ne to Se 3.55", "Ne to Se 3.56", "Ne to Se 3.56", "Ne to Se 3.71"], "bader_charge_e": -0.02, "widening_A": {"W": 0.27, "Se": 0.15}, "largest_move_of_a_sheet_atom_A": 1.71, "sheet_bonds_made": ["Se–W from 4.31 to 2.80 Å", "Se–W from 4.25 to 2.77 Å"], "cell_moment_muB": 0, "gap_between_the_cells_levels_at_Γ_eV": {"r²SCAN+rVV10": 0.57, "HSE06+D3(BJ)": 1.08}}, "top_of_the_path": {"height_A": -1.54, "from_the_axis_A": 1.42, "closest_contacts_A": ["Ne to W 2.52", "Ne to Se 2.44"], "bader_charge_e": -0.1, "widening_A": {"W": 1.64, "Se": 0.6}, "largest_move_of_a_sheet_atom_A": 1.64, "sheet_bonds_opened": ["Se–W from 2.50 to 4.88 Å"], "sheet_bonds_made": ["Se–W from 4.31 to 2.75 Å", "Se–W from 4.25 to 2.65 Å"], "cell_moment_muB": 0, "gap_between_the_cells_levels_at_Γ_eV": {"r²SCAN+rVV10": 0.47, "HSE06+D3(BJ)": 0.67}, "energy_of_deforming_the_sheet_alone_eV": 5.39}, "path": {"about": "In r²SCAN+rVV10 on the quicker settings and the coarser mesh, with the smearing's entropy. Here energies count from the first image, in which the gas is already near the sheet, at about -0.04 eV from the free gas. The images include the saddles that were climbed. The others are only roughly relaxed, on springs, and can lie a few per cent over those. Of two humps that mirror each other only one was climbed.", "images_eV": [0.0, -0.03, -0.03, 0.07, 0.54, 1.67, 3.36, 3.25, 4.06, 4.78, 5.35, 5.93, 6.52, 6.75, 6.39, 5.61, 4.76, 4.01, 3.33, 2.27, 0.34, 0.01, 0.0], "saddles": [{"eV": 6.75}], "other_paths_tops_eV": [7.81]}, "structures": {"about": "Cartesian positions in Å, from r²SCAN+rVV10, of the guest and then of 24 of the sheet's atoms about its way.", "cell": [[14.869, 8.585, 0.0], [-14.869, 8.585, 0.0], [0.0, 0.0, 17.0]], "empty": ["W 3.27 -1.89 -0.04", "W 1.53 0.89 -0.10", "Se 3.18 0.00 1.61", "Se 3.29 0.02 -1.70", "Se -4.94 2.85 1.68", "Se -4.96 2.86 -1.65", "W -1.53 0.89 -0.10", "Se 0.00 0.00 -1.87", "W -3.29 3.79 0.00", "Se -1.59 2.75 1.61", "Se -1.66 2.84 -1.70", "W 0.00 3.77 -0.04", "Se 1.59 2.75 1.61", "Se 1.66 2.84 -1.70", "W -1.64 -4.75 0.00", "W -3.27 -1.89 -0.04", "Se -1.59 -2.76 1.61", "Se -1.62 -2.86 -1.70", "W 0.00 -1.77 -0.10", "Se 1.59 -2.76 1.61", "Se 1.62 -2.86 -1.70", "W -4.93 0.96 0.00", "Se -3.18 0.00 1.61", "Se -3.29 0.02 -1.70"], "well_before_the_top": ["Ne 0.00 0.03 3.58", "W 3.27 -1.89 -0.04", "W 1.53 0.89 -0.10", "Se 3.18 0.00 1.61", "Se 3.29 0.02 -1.70", "Se -4.94 2.85 1.68", "Se -4.96 2.86 -1.65", "W -1.54 0.89 -0.10", "Se 0.00 0.00 -1.87", "W -3.29 3.79 0.00", "Se -1.59 2.75 1.61", "Se -1.66 2.84 -1.70", "W 0.00 3.77 -0.04", "Se 1.59 2.75 1.61", "Se 1.66 2.84 -1.70", "W -1.64 -4.75 0.00", "W -3.27 -1.89 -0.04", "Se -1.59 -2.76 1.61", "Se -1.62 -2.86 -1.70", "W 0.00 -1.77 -0.10", "Se 1.59 -2.76 1.61", "Se 1.62 -2.86 -1.70", "W -4.93 0.96 0.00", "Se -3.18 0.00 1.61", "Se -3.29 0.02 -1.70"], "well_within_the_opening": ["Ne -0.22 0.14 3.29", "W 3.27 -1.89 -0.01", "W 1.74 1.09 -0.01", "Se 3.28 0.01 1.66", "Se 3.28 0.02 -1.68", "Se -4.75 2.74 1.53", "Se -4.76 2.75 -1.61", "W -2.77 1.60 -0.08", "Se -0.50 0.29 -0.26", "W -3.15 4.14 -0.04", "Se -1.54 2.98 1.63", "Se -1.53 3.05 -1.73", "W 0.16 3.92 -0.03", "Se 1.70 2.89 1.70", "Se 1.71 2.89 -1.73", "W -1.63 -4.78 -0.01", "W -3.31 -2.10 -0.03", "Se -1.66 -2.92 1.70", "Se -1.65 -2.93 -1.73", "W -0.07 -2.05 -0.01", "Se 1.64 -2.84 1.66", "Se 1.62 -2.85 -1.68", "W -5.16 0.66 -0.04", "Se -3.35 -0.16 1.63", "Se -3.41 -0.19 -1.73"], "top_of_the_path": ["Ne -1.23 0.71 -1.66", "W 3.46 -2.00 -0.12", "W 1.81 0.59 -0.35", "Se 3.28 -0.12 1.55", "Se 3.65 -0.11 -1.82", "Se -4.81 2.77 1.61", "Se -4.87 2.81 -1.56", "W -2.95 1.70 -0.11", "Se 0.80 -0.45 -2.37", "W -3.27 4.23 0.03", "Se -1.63 2.98 1.60", "Se -1.75 3.26 -1.76", "W -0.01 3.89 -0.08", "Se 1.49 2.49 1.42", "Se 1.58 2.75 -1.75", "W -1.59 -4.64 -0.03", "W -3.38 -1.93 -0.08", "Se -1.41 -2.53 1.42", "Se -1.59 -2.74 -1.76", "W 0.40 -1.86 -0.36", "Se 1.74 -2.77 1.55", "Se 1.92 -3.10 -1.82", "W -5.30 0.71 0.03", "Se -3.40 -0.07 1.60", "Se -3.71 -0.12 -1.76"]}, "run_times": ["r²SCAN+rVV10 relaxations of the perfect sheet's unit in VASP, at eight lattice constants (3 atoms): 619 s on 32 vCPUs (AMD EPYC).", "r²SCAN+rVV10 relaxation in VASP, with any trials of other spin states, 6 runs (80 to 81 atoms): 667 to 6,235 s each on 32 vCPUs (AMD EPYC).", "a search for resting places and paths, by the learned potential PET-MAD-S 1.6 (81 atoms): 473 s on 8 vCPUs (Intel Xeon).", "r²SCAN+rVV10 relaxation of one image across its path, in VASP, 44 runs (81 atoms): 638 to 3,275 s each on 16 vCPUs (AMD EPYC, Intel Xeon).", "r²SCAN+rVV10 search for a saddle in VASP, with the guest's vibrations and any trials of other spin states there, 2 runs (81 atoms): 2,372 to 4,601 s each on 32 vCPUs (AMD EPYC).", "single points in VASP, with any trials of other spin states, by r²SCAN+rVV10, rev-vdW-DF2, RPBE+D3(0), 4 runs (80 to 81 atoms): 4,958 to 20,737 s each on 16 vCPUs (AMD EPYC, Intel Xeon).", "single points in VASP, with any trials of other spin states, by r²SCAN+rVV10, HSE06+D3(BJ), 4 runs (80 to 81 atoms): 1,912 to 12,230 s each on 32 vCPUs (AMD EPYC, Intel Xeon).", "single points in VASP, with any trials of other spin states, by r²SCAN+rVV10 (80 atoms): 5,126 s on 16 vCPUs (AMD EPYC).", "single points in VASP, with any trials of other spin states, by r²SCAN+rVV10, rev-vdW-DF2, RPBE+D3(0) (1 atoms): 363 s on 8 vCPUs (AMD EPYC).", "single points in VASP, with any trials of other spin states, by r²SCAN+rVV10, HSE06+D3(BJ) (1 atoms): 246 s on 8 vCPUs (AMD EPYC).", "single points in VASP, with any trials of other spin states, by r²SCAN+rVV10 (1 atoms): 58 s on 8 vCPUs (AMD EPYC)."]}